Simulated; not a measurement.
{"formula": "Tl2MgGeCl6", "space_group": "R-3", "property": "spin–orbit splittings at the band edges", "method": {"name": "r²SCAN with spin–orbit coupling", "program": "dft", "known_error": "In our tests on 11 semiconductors with no atom heavier than tellurium, r²SCAN's split-off energies were typically 5% under the measured ones (in Carrier and Wei, arXiv:cond-mat/0403409), while its gaps are usually too narrow, and its spin splittings have had only one test against measurement (Sakano et al., arXiv:1205.3005)."}, "notes": ["The bands, and so the gap, were made self-consistent with spin–orbit coupling, with no atom moved.", "The crystal has an inversion, which with time reversal keeps every level twofold, so no band's spins are split.", "Coordinates of k are in the reciprocal axes of the conventional cell.", "The remaining notes are on the crystal's structure and ground state.", "Without spin–orbit coupling, the gap in r²SCAN+rVV10 of a halide of Tl or Pb is typically about 10% too narrow."], "values": {"r²SCAN_gap_without_the_coupling_eV": 3.65, "r²SCAN_gap_with_the_coupling_eV": 3.59, "valence_top_at": "near k = (0.56, −0.5, 0.81)", "conduction_bottom_at": "zone-boundary point k = (0, 0, 1.5)", "valence_spin_splitting_meV": 0, "valence_spin_splitting_coefficient_α_eV_Å": 0, "conduction_spin_splitting_meV": 0, "conduction_spin_splitting_coefficient_α_eV_Å": 0}, "structure": {"cell": {"a": 7.202, "c": 17.19}, "sites": [["Tl", "6c", 0, 0, 0.2485], ["Mg", "3a", 0, 0, 0], ["Ge", "3b", 0, 0, 0.5], ["Cl", "18f", 0.0114, 0.4505, 0.7487]], "relaxed_in": "r²SCAN+rVV10", "starting_structure": "a calculated one from the Alexandria database"}, "ground_state": {"method": "r²SCAN+rVV10", "program": "dft", "energy_above_hull_meV_per_atom": 46, "magnetic_order": "none"}, "notes_on_the_results": {"notes": ["Without the coupling, neither edge is a threefold level that lies clear of the other bands, so no split-off energy is given."]}, "run_times": {"this_property": ["r²SCAN single point, 2 runs (10 atoms): 7 s (50 k-points) and 17 s (162 k-points) on 4 vCPUs (Intel Xeon).", "r²SCAN single point with band energies, 2 runs (10 atoms, 50 k-points): 9 s (bands at 17 k-points) and 21 s (bands at 41 k-points) on 4 vCPUs (Intel Xeon).", "r²SCAN+SOC single point with band energies (10 atoms, 50 k-points, with a search for the band edges over many further k-points): 13 s on 16 vCPUs (Intel Xeon).", "Together these used 7.1 vCPU-minutes."]}}